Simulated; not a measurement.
{"formula": "Ag3PdF8", "space_group": "C222", "property": "relaxed structure and formation energy", "method": {"name": "r²SCAN", "program": "dft", "known_error": "On oxides and halides in our tests, it missed measured formation enthalpies by 0.07 eV per atom and volumes by 1% on average. Its competing phases and elements may have used any of our builds. Put on one zero, their energies agreed within 0.13 meV per atom in nine of ten, but about one magnetic run in fifty ended in another state."}, "notes": ["The hull is built from a list of measured and predicted phases of these elements, in the same method. Most of those were relaxed by a learned potential and then loosely by DFT, which in a few left the potential's cell as it was.", "In our tests the cohesive energies of 22 transition metals missed by 0.4 eV per atom on average, and a compound carries its elements' errors in proportion.", "A label such as Ag1 counts that element's sites, in the structure's order.", "The formation energy is relative to fcc Ag, fcc Pd (ferromagnetic in r²SCAN, unlike the real metal; the moments lower that metal by about 10 meV per Pd atom) and F₂ molecules.", "Without a U, r²SCAN can turn an insulating oxide or halide with moments into a metal.", "r²SCAN can give a metal moments that are too large, or that the real one lacks, and can choose the wrong order."], "caution": "Some of these results are doubtful; see the notes after them.", "structure": {"cell": {"a": 5.573, "b": 10.806, "c": 6.856}, "sites": [["Ag", "2a", 0, 0, 0], ["Ag", "4k", 0.25, 0.25, 0.7568], ["Pd", "2d", 0, 0, 0.5], ["F", "4g", 0, 0.1956, 0], ["F", "4h", 0, 0.1795, 0.5], ["F", "8l", 0.2352, 0.0055, 0.7044]], "relaxed_in": "r²SCAN", "before_relaxation": {"source": "a calculated one from the Alexandria database", "space_group": "C222", "cell": {"a": 5.639, "b": 11.079, "c": 6.938}, "sites": [["Ag", "2a", 0, 0, 0], ["Ag", "4k", 0.25, 0.25, 0.7567], ["Pd", "2d", 0, 0, 0.5], ["F", "4g", 0, 0.1963, 0], ["F", "4h", 0, 0.1794, 0.5], ["F", "8l", 0.2366, 0.0068, 0.7063]]}}, "values": {"formation_energy_eV_per_atom": -1.33, "energy_above_hull_meV_per_atom": 83, "cohesive_energy_eV_per_atom": 2.97, "band_gap_eV": 0.0, "states_at_fermi_level_per_eV_per_atom": 0.47, "unenhanced_sommerfeld_coefficient_mJ_per_K2_per_mol_of_atoms": 1.11, "density_g_per_cm3": 4.68, "volume_Å3_per_atom": 17.2, "magnetic_order": "ferromagnetic", "kind_of_order_is_decided_in_this_method": false, "net_moment_μB_per_formula_unit": 0.98, "dimensions_of_bonding": 3, "is_polar": false, "nearest_neighbours_Å": {"Pd–F": 1.92, "Ag–F": 2.11}, "neighbours": {"Ag1": "6 F (2 at 2.11 and 4 at 2.41 Å, the nearest two 180° apart)", "Ag2": "6 F (2 at 2.25, 2 at 2.37 and 2 at 2.67 Å)", "Pd": "6 F (4 at 1.92 and 2 at 1.94 Å) [PdF₆ octahedron, angles 86 to 94°]", "F1": "3 Ag (1 at 2.11 and 2 at 2.25 Å)", "F2": "1 Pd at 1.94 Å and 2 Ag at 2.37 Å", "F3": "1 Pd at 1.92 Å and 2 Ag at 2.41 and 2.67 Å"}, "shortest_distances_of_other_pairs_Å": {"Ag–Pd": 3.43, "Ag–Ag": 3.47}, "lowest_mixture_of_other_formulas": [{"formula": "Ag2PdF6", "space_group": "P4_2/mnm", "share_of_atoms": 0.75, "formation_energy_eV_per_atom": -1.435, "structure_is_from": "OQMD"}, {"formula": "AgF2", "space_group": "Pbca", "share_of_atoms": 0.25, "formation_energy_eV_per_atom": -1.328, "structure_is_from": "the Materials Project"}], "energy_above_that_mixture_meV_per_atom": 79}, "notes_on_the_results": {"notes": ["DFT reaches this structure both by itself and after a learned potential has taken the relaxation's first steps. No distortion of lower symmetry was looked for, except any that an order of spins or orbitals brings, so the crystal may be unstable against one.", "The states at the Fermi level are averaged over about 0.1 eV. Its bands overlap so little that this average may be what gives it most of them, so they and the Sommerfeld coefficient are only rough.", "In a separate calculation of its elastic constants at 0 K, a strain lowered the structure's energy, so it came out mechanically unstable. These values are for it undistorted.", "Through its 6 F, Ag1 shares edges with 4 Ag and 2 Pd. Through its 6 F, Ag2 shares edges with 2 Ag and 2 Pd, and corners with 4 Ag (Ag–F–Ag 143 to 150°). Through its 6 F, Pd shares edges with 6 Ag.", "The crystal lies 83 meV per atom above another structure of this formula, one built by analogy with a form of CeAg₃F₈, in space group R-3m. That structure has a formation energy of −1.413 eV per atom and 13.7 Å³ per atom, and is listed with 12 atoms in its primitive cell. On its own mesh of k-points, that structure's gap is zero in r²SCAN (a full calculation may find another magnetic order, and a gap that differs by about 1 eV).", "The magnetic order is undecided, since the lowest states are too close to rank with confidence.", "Any gap is under 0.05 eV, as the valence and conduction bands touch or nearly do."]}, "run_times": {"relaxation_and_ground_state": ["The learned potential PET-MAD, first guess at the structure, which DFT may not use (12 atoms): 15 s on 4 vCPUs (AMD EPYC).", "r²SCAN single point, 10 runs (12 atoms): from 14 s (144 k-points, light settings) to 32 s (144 k-points, spin-polarised, light settings) on 4 vCPUs (AMD EPYC), summing to 3.7 min.", "r²SCAN single point, 10 runs (spin-polarised): from 14 s (12 atoms, 144 k-points, light settings) to 2.3 min (48 atoms, 120 k-points) on 16 vCPUs, summing to 7.8 min.", "r²SCAN relaxation, 2 runs (12 atoms, spin-polarised): 15 s (72 k-points, 5 steps) and 38 s (240 k-points, 7 steps) on 16 vCPUs (AMD EPYC).", "r²SCAN single point with band energies, 2 runs (12 atoms, 480 k-points, spin-polarised): 28 s (bands at 23 k-points) and 47 s (bands at 193 k-points) on 16 vCPUs (AMD EPYC).", "Together these used 2.9 vCPU-hours."]}}